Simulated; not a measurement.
{"series": "Core levels after adsorption of WF6 on Ru(0001)", "what_changes": "how the surface is ended", "about": "These values are gathered from the members' own records, and the series may have further members that aren't given here. A pair of members is compared in the methods that have both. The methods disagree on it if two put it in opposite orders, each by more than any stated margin, and it's otherwise too close to tell if one is within that margin. Signs are counted likewise. A percentage is null where the mean size is within the margin. Agreement between methods doesn't show that they're right.", "quantities": [{"quantity": "W 4f7/2 binding energy from the Fermi level, in eV", "methods_and_checks": ["Plane-wave PAW DFT in VASP 6.6.1, as the difference of total energies with and without a core hole, corrected on a surface for the hole's periodic images. Each functional takes the same structure, which r²SCAN+rVV10 in our DFT code relaxed, mostly from a learned potential's proposal. Each element's binding energies are tied to one measured line, so the functionals' agreement on their size shows little, and it's their changes between members that test them. The runs have a frozen core, and on our test molecules r²SCAN's 2p shifts of Al, Si, P and S were on average 6 to 7% larger than all-electron PySCF's, by up to 0.6 eV, and some metals' were off by as large a share or more. A small shift whose initial- and final-state parts nearly cancel can be off by a larger one. A member with unlike atoms of an element gives the sort that its note names. Unless the quantity names an element, that atom can be of another element from one member to the next, as the one that binds comes first. Outside metals each face has its own zero, its vacuum level, so a change of binding energy between faces includes that of their potentials, and spectra wouldn't show it as it stands. Members can differ in their site and coverage, and their own records have the known errors."], "members": [{"member": "bare Ru(0001)", "note": "4f7/2 of W in WF6, bonded to 6 F, and to Ru of the surface; its sort is unchecked against measurements", "r²SCAN": 34.04, "RPBE": 33.9, "PBEsol": 33.87}, {"member": "Ru(0001), with a quarter layer of O in hcp hollows (2×2)", "note": "4f7/2 of W in WF6, bonded to 6 F, and to O of the surface; its own record has a doubt; its sort is unchecked against measurements", "r²SCAN": 34.88, "RPBE": 34.58, "PBEsol": 34.47}], "agreement": {"margin": 0.1, "all methods": {"on_each_member's_sign": {"agree": 2, "disagree": 0}, "on_each_pair's_order": {"agree": 1, "disagree": 0}}, "RPBE against r²SCAN": {"on_each_member's_sign": {"agree": 2, "disagree": 0}, "on_each_pair's_order": {"agree": 1, "disagree": 0}, "mean_difference": -0.22, "mean_absolute_difference_as_percent_of_the_mean_size": 0.6, "mean_absolute_difference_in_changes_between_members_as_percent_of_their_mean_size": 19.0}, "PBEsol against r²SCAN": {"on_each_member's_sign": {"agree": 2, "disagree": 0}, "on_each_pair's_order": {"agree": 1, "disagree": 0}, "mean_difference": -0.29, "mean_absolute_difference_as_percent_of_the_mean_size": 0.8, "mean_absolute_difference_in_changes_between_members_as_percent_of_their_mean_size": 28.6}}}, {"quantity": "shift from free WF6's W bonded to 6 F, in eV", "methods_and_checks": ["Plane-wave PAW DFT in VASP 6.6.1, as the difference of total energies with and without a core hole, corrected on a surface for the hole's periodic images. Each functional takes the same structure, which r²SCAN+rVV10 in our DFT code relaxed, mostly from a learned potential's proposal. Each element's binding energies are tied to one measured line, so the functionals' agreement on their size shows little, and it's their changes between members that test them. The runs have a frozen core, and on our test molecules r²SCAN's 2p shifts of Al, Si, P and S were on average 6 to 7% larger than all-electron PySCF's, by up to 0.6 eV, and some metals' were off by as large a share or more. A small shift whose initial- and final-state parts nearly cancel can be off by a larger one. A member with unlike atoms of an element gives the sort that its note names. Unless the quantity names an element, that atom can be of another element from one member to the next, as the one that binds comes first. Outside metals each face has its own zero, its vacuum level, so a change of binding energy between faces includes that of their potentials, and spectra wouldn't show it as it stands. Members can differ in their site and coverage, and their own records have the known errors."], "members": [{"member": "bare Ru(0001)", "note": "4f7/2 of W in WF6, bonded to 6 F, and to Ru of the surface; counted from free WF6's W bonded to 6 F; its sort is unchecked against measurements", "r²SCAN": -6.78, "RPBE": -6.41, "PBEsol": -6.14}, {"member": "Ru(0001), with a quarter layer of O in hcp hollows (2×2)", "note": "4f7/2 of W in WF6, bonded to 6 F, and to O of the surface; counted from free WF6's W bonded to 6 F; its own record has a doubt; its sort is unchecked against measurements", "r²SCAN": -5.78, "RPBE": -5.57, "PBEsol": -5.4}], "agreement": {"margin": 0.1, "all methods": {"on_each_member's_sign": {"agree": 2, "disagree": 0}, "on_each_pair's_order": {"agree": 1, "disagree": 0}}, "RPBE against r²SCAN": {"on_each_member's_sign": {"agree": 2, "disagree": 0}, "on_each_pair's_order": {"agree": 1, "disagree": 0}, "mean_difference": 0.29, "mean_absolute_difference_as_percent_of_the_mean_size": 4.6, "mean_absolute_difference_in_changes_between_members_as_percent_of_their_mean_size": 16.0}, "PBEsol against r²SCAN": {"on_each_member's_sign": {"agree": 2, "disagree": 0}, "on_each_pair's_order": {"agree": 1, "disagree": 0}, "mean_difference": 0.51, "mean_absolute_difference_as_percent_of_the_mean_size": 8.1, "mean_absolute_difference_in_changes_between_members_as_percent_of_their_mean_size": 26.0}}}, {"quantity": "F 1s binding energy from the Fermi level, in eV", "methods_and_checks": ["Plane-wave PAW DFT in VASP 6.6.1, as the difference of total energies with and without a core hole, corrected on a surface for the hole's periodic images. Each functional takes the same structure, which r²SCAN+rVV10 in our DFT code relaxed, mostly from a learned potential's proposal. Each element's binding energies are tied to one measured line, so the functionals' agreement on their size shows little, and it's their changes between members that test them. The runs have a frozen core, and on our test molecules r²SCAN's 2p shifts of Al, Si, P and S were on average 6 to 7% larger than all-electron PySCF's, by up to 0.6 eV, and some metals' were off by as large a share or more. A small shift whose initial- and final-state parts nearly cancel can be off by a larger one. A member with unlike atoms of an element gives the sort that its note names. Unless the quantity names an element, that atom can be of another element from one member to the next, as the one that binds comes first. Outside metals each face has its own zero, its vacuum level, so a change of binding energy between faces includes that of their potentials, and spectra wouldn't show it as it stands. Members can differ in their site and coverage, and their own records have the known errors."], "members": [{"member": "bare Ru(0001)", "note": "1s of F in WF6, bonded to W, and to Ru of the surface; the mean of 1 at 683.06 and 3 at 684.07 in r²SCAN; its sort is unchecked against measurements", "r²SCAN": 683.82, "RPBE": 683.8, "PBEsol": 683.91}, {"member": "Ru(0001), with a quarter layer of O in hcp hollows (2×2)", "note": "1s of F in WF6, bonded to W, and to Ru of the surface; its own record has a doubt; its sort is unchecked against measurements", "r²SCAN": 683.3, "RPBE": 683.28, "PBEsol": 683.41}], "agreement": {"margin": 0.1, "all methods": {"on_each_member's_sign": {"agree": 2, "disagree": 0}, "on_each_pair's_order": {"agree": 1, "disagree": 0}}, "RPBE against r²SCAN": {"on_each_member's_sign": {"agree": 2, "disagree": 0}, "on_each_pair's_order": {"agree": 1, "disagree": 0}, "mean_difference": -0.02, "mean_absolute_difference_as_percent_of_the_mean_size": 0.0, "mean_absolute_difference_in_changes_between_members_as_percent_of_their_mean_size": 0.0}, "PBEsol against r²SCAN": {"on_each_member's_sign": {"agree": 2, "disagree": 0}, "on_each_pair's_order": {"agree": 1, "disagree": 0}, "mean_difference": 0.1, "mean_absolute_difference_as_percent_of_the_mean_size": 0.0, "mean_absolute_difference_in_changes_between_members_as_percent_of_their_mean_size": 3.8}}}, {"quantity": "shift from free WF6's F bonded to W, in eV", "methods_and_checks": ["Plane-wave PAW DFT in VASP 6.6.1, as the difference of total energies with and without a core hole, corrected on a surface for the hole's periodic images. Each functional takes the same structure, which r²SCAN+rVV10 in our DFT code relaxed, mostly from a learned potential's proposal. Each element's binding energies are tied to one measured line, so the functionals' agreement on their size shows little, and it's their changes between members that test them. The runs have a frozen core, and on our test molecules r²SCAN's 2p shifts of Al, Si, P and S were on average 6 to 7% larger than all-electron PySCF's, by up to 0.6 eV, and some metals' were off by as large a share or more. A small shift whose initial- and final-state parts nearly cancel can be off by a larger one. A member with unlike atoms of an element gives the sort that its note names. Unless the quantity names an element, that atom can be of another element from one member to the next, as the one that binds comes first. Outside metals each face has its own zero, its vacuum level, so a change of binding energy between faces includes that of their potentials, and spectra wouldn't show it as it stands. Members can differ in their site and coverage, and their own records have the known errors."], "members": [{"member": "bare Ru(0001)", "note": "1s of F in WF6, bonded to W, and to Ru of the surface; the mean of 1 at -5.28 and 3 at -4.28 in r²SCAN; counted from free WF6's F bonded to W; its sort is unchecked against measurements", "r²SCAN": -4.53, "RPBE": -4.47, "PBEsol": -4.26}, {"member": "Ru(0001), with a quarter layer of O in hcp hollows (2×2)", "note": "1s of F in WF6, bonded to W, and to Ru of the surface; counted from free WF6's F bonded to W; its own record has a doubt; its sort is unchecked against measurements", "r²SCAN": -4.88, "RPBE": -4.84, "PBEsol": -4.63}], "agreement": {"margin": 0.1, "all methods": {"on_each_member's_sign": {"agree": 2, "disagree": 0}, "on_each_pair's_order": {"agree": 1, "disagree": 0}}, "RPBE against r²SCAN": {"on_each_member's_sign": {"agree": 2, "disagree": 0}, "on_each_pair's_order": {"agree": 1, "disagree": 0}, "mean_difference": 0.05, "mean_absolute_difference_as_percent_of_the_mean_size": 1.1, "mean_absolute_difference_in_changes_between_members_as_percent_of_their_mean_size": 5.7}, "PBEsol against r²SCAN": {"on_each_member's_sign": {"agree": 2, "disagree": 0}, "on_each_pair's_order": {"agree": 1, "disagree": 0}, "mean_difference": 0.26, "mean_absolute_difference_as_percent_of_the_mean_size": 5.5, "mean_absolute_difference_in_changes_between_members_as_percent_of_their_mean_size": 5.7}}}, {"quantity": "shift from the substrate's own line, of a surface atom that the species has changed, in eV", "methods_and_checks": ["Plane-wave PAW DFT in VASP 6.6.1, as the difference of total energies with and without a core hole, corrected on a surface for the hole's periodic images. Each functional takes the same structure, which r²SCAN+rVV10 in our DFT code relaxed, mostly from a learned potential's proposal. Each element's binding energies are tied to one measured line, so the functionals' agreement on their size shows little, and it's their changes between members that test them. The runs have a frozen core, and on our test molecules r²SCAN's 2p shifts of Al, Si, P and S were on average 6 to 7% larger than all-electron PySCF's, by up to 0.6 eV, and some metals' were off by as large a share or more. A small shift whose initial- and final-state parts nearly cancel can be off by a larger one. A member with unlike atoms of an element gives the sort that its note names. Unless the quantity names an element, that atom can be of another element from one member to the next, as the one that binds comes first. Outside metals each face has its own zero, its vacuum level, so a change of binding energy between faces includes that of their potentials, and spectra wouldn't show it as it stands. Members can differ in their site and coverage, and their own records have the known errors."], "members": [{"member": "bare Ru(0001)", "note": "3d5/2 of surface Ru bonded to 9 Ru, and to F of the species; its sort is unchecked against measurements", "r²SCAN": -0.21, "RPBE": -0.22, "PBEsol": -0.18}, {"member": "Ru(0001), with a quarter layer of O in hcp hollows (2×2)", "note": "3d5/2 of surface Ru bonded to 9 Ru, and to F of the species; its own record has a doubt; its sort is unchecked against measurements", "r²SCAN": -0.12, "RPBE": -0.1, "PBEsol": -0.07}], "agreement": {"margin": 0.1, "all methods": {"on_each_member's_sign": {"agree": 1, "disagree": 0, "too_close_to_tell": 1}, "on_each_pair's_order": {"agree": 0, "disagree": 0, "too_close_to_tell": 1}}, "RPBE against r²SCAN": {"on_each_member's_sign": {"agree": 1, "disagree": 0, "too_close_to_tell": 1}, "on_each_pair's_order": {"agree": 0, "disagree": 0, "too_close_to_tell": 1}, "mean_difference": 0.005, "mean_absolute_difference_as_percent_of_the_mean_size": 9.1, "mean_absolute_difference_in_changes_between_members_as_percent_of_their_mean_size": null}, "PBEsol against r²SCAN": {"on_each_member's_sign": {"agree": 1, "disagree": 0, "too_close_to_tell": 1}, "on_each_pair's_order": {"agree": 0, "disagree": 0, "too_close_to_tell": 1}, "mean_difference": 0.04, "mean_absolute_difference_as_percent_of_the_mean_size": 24.2, "mean_absolute_difference_in_changes_between_members_as_percent_of_their_mean_size": null}}}]}